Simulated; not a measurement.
{"formula": "Y3As2S", "space_group": "Immm", "property": "Bader charges", "method": {"name": "r²SCAN, with Bader's analysis of the density", "program": "our DFT code", "known_error": "In our tests on over 100 crystals, our DFT code's and VASP's mean charges of an element differed by 0.01 e in the median, and by about 0.3 e at most, in perchlorates, where our DFT code's match a calculation with all the electrons."}, "notes": ["A Bader charge is not an oxidation state: in a salt it's usually smaller, and in an alloy it also counts how the atoms share the space.", "Our own script averages the atoms' charges, and gives any maximum of the density on a bond between two like atoms of a non-metal or metalloid to those atoms.", "Electrons between the atoms, as in an electride, count as an atom's unless the density has a maximum there."], "structure": {"cell": {"a": 4.057, "b": 5.728, "c": 12.144}, "sites": [["Y", "2a", 0, 0, 0], ["Y", "4i", 0, 0, 0.3329], ["As", "4j", 0.5, 0, 0.1665], ["S", "2d", 0.5, 0, 0.5]], "relaxed_in": "r²SCAN", "starting_structure": "a calculated one from the Alexandria database"}, "values": {"mean_charges_e": {"Y": 1.81, "As": -1.92, "S": -1.58}, "mean_basin_volumes_Å3": {"Y": 15.5, "As": 32.9, "S": 28.8}}, "ground_state": {"method": "r²SCAN", "program": "our DFT code", "energy_above_hull_meV_per_atom": 0, "magnetic_order": "none"}, "run_times": {"this_property": ["Our DFT code, r²SCAN single point with Bader charges (6 atoms, 576 k-points): 14 s on 4 vCPUs (AMD EPYC)."]}}